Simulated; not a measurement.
{"formula": "SrNiIO6", "space_group": "C2", "property": "magnetic ordering temperature, exchange couplings and magnons", "method": {"name": "r²SCAN fit to collinear orders' energies, with a classical Monte Carlo", "program": "The DFT code and UppASD 6.0.2", "known_error": "On insulators in our tests, it came within a quarter of the measured ordering temperature for 8 of 17, and was mostly too high."}, "notes": ["These values belong to the calculated collinear order, which may well not be the real one, and another order would have others.", "The couplings are from the energies of collinear orders, with the relaxed crystal held. 26 runs were made, in cells of up to 36 atoms. The k-meshes have 40 to 108 points.", "The Curie–Weiss temperature is much rougher than an ordering temperature, and can have the wrong sign where couplings compete.", "A coupling's neighbours are the number of such pairs that an atom of its first site has, on average.", "With the same couplings, quantum spins S would have mean-field and Curie–Weiss temperatures (S + 1)/S times as large as these classical ones.", "For Cr, Mn, Fe and Ni, r²SCAN's couplings are about 1.2 to 2.2 times too strong (judging by Alaei et al., arXiv:2504.15764). Classical spins order too low, which partly hides that in the temperature.", "The values leave out spin–orbit coupling.", "The remaining notes are on the crystal's structure and ground state.", "r²SCAN can choose the wrong magnetic order, or give one to a crystal that really has none."], "caution": "The crystal's structure or ground state is in some doubt; see the notes after the results.", "structure": {"cell": {"a": 5.161, "b": 8.637, "c": 5.422, "beta": 91.46}, "sites": [["Sr", "2a", 0, 0, 0], ["Ni", "2b", 0, 0.6724, 0.5], ["I", "2b", 0, 0.3371, 0.5], ["O", "4c", 0.1216, 0.5077, 0.6946], ["O", "4c", 0.1726, 0.2009, 0.7109], ["O", "4c", 0.1935, 0.8225, 0.6864]], "relaxed_in": "r²SCAN", "starting_structure": "a calculated one from the Alexandria database"}, "values": {"curie_temperature_K": null, "mean_field_temperature_K": 9.8, "curie_weiss_temperature_K": 9.8, "model_keeps_the_order": true, "magnon_bandwidth_meV": 9.6, "spin_wave_stiffness_meV_Å2": 6.5, "exchange_stiffness_pJ_per_m": 0.02, "mean_spins_with_what_they_induce_μB": {"Ni": 1.0}, "chief_couplings": [{"pair": "Ni–Ni", "distance_Å": 5.03, "neighbours": 4, "J_meV": 0.57}, {"pair": "Ni–Ni", "distance_Å": 5.16, "neighbours": 2, "J_meV": 0.07}, {"pair": "Ni–Ni", "distance_Å": 5.42, "neighbours": 2, "J_meV": 0.02}, {"pair": "Ni–Ni", "distance_Å": 7.39, "neighbours": 2, "J_meV": 0.02}, {"pair": "Ni–Ni", "distance_Å": 7.58, "neighbours": 2, "J_meV": -0.03}, {"pair": "Ni–Ni", "distance_Å": 8.86, "neighbours": 4, "J_meV": 0.02}]}, "ground_state": {"method": "r²SCAN", "program": "dft", "energy_above_hull_meV_per_atom": 0, "magnetic_order": "ferromagnetic", "kind_of_order_is_decided_in_this_method": false}, "notes_on_the_results": {"notes": ["They are fitted to E = −Σ J e·e over pairs of unit vectors, so a positive J favours parallel spins. There are 9 couplings, out to 8.9 Å, which take in those of longer bonds. Of the couplings, 3 are too small to tell from none, and taken as none. The fit misses the energies by 0.01 meV per spin, where those energies span 2.4 meV per spin.", "All of one atom's couplings add up to: Ni +2.54 meV.", "In the model this order is stable against every small turn, so no spiral, canting or other order lies lower.", "In a classical Monte Carlo (UppASD) it orders at 5.3 K, against 9.8 K in mean field. In one direction the order has next to no stiffness, so the Monte Carlo's figure depends much on the shape of the sample that was simulated, and isn't given as a value.", "The magnons are from linear spin-wave theory without anisotropy. Their stiffness is the geometric mean of three principal values that run from 0.26 to 44 meV Å².", "The remaining notes are on the crystal's structure and ground state.", "The magnetic order is undecided, since the lowest states are too close to rank with confidence.", "The gap depends on the order: in r²SCAN and on the same k-points, another state, with opposed spins and no net moment, has a gap that is 0.06 eV wider.", "Without a U, the gap in r²SCAN of a compound with moments on an open d shell can be several times too narrow."]}, "run_times": {"this_property": ["r²SCAN single point, 26 runs (spin-polarised): from 18 s (18 atoms, 90 k-points) to 1.8 min (36 atoms, 40 k-points) on 16 vCPUs, summing to 16 min.", "UppASD, classical Heisenberg Monte Carlo temperature scan with the model's ground state and spin waves (1 spin and 8 couplings per cell, supercells of some thousands of spins): 23 s on 16 vCPUs (AMD EPYC).", "Together these used 4.3 vCPU-hours."]}}